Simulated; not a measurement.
{"formula": "MgMnP", "space_group": "P4/nmm", "property": "band gap", "method": {"name": "HSE06, without phonons or spin–orbit coupling", "program": "dft", "known_error": "In our tests HSE06 closed several narrow gaps, of up to 0.3 eV, and an optical one of 0.75 eV. A zero can also be false where the real crystal has a lower symmetry."}, "notes": ["The run keeps the crystal's symmetry, so it could miss a gap that needs orbitals or charges to order.", "The remaining notes are on the crystal's structure and ground state.", "A non-collinear magnetic order, of which none was calculated, may be lower.", "r²SCAN can give a metal moments that are too large, or that the real one lacks, and can choose the wrong order.", "r²SCAN's large moments on Mn made several metals' volumes over 5% too large in our tests."], "caution": "The crystal's structure or ground state is in some doubt; see the notes after the results.", "structure": {"origin_choice": 2, "cell": {"a": 3.839, "c": 6.283}, "sites": [["Mg", "2c", 0.25, 0.25, 0.3401], ["Mn", "2a", 0.75, 0.25, 0], ["P", "2c", 0.25, 0.25, 0.754]], "relaxed_in": "r²SCAN", "starting_structure": "a calculated one from the Alexandria database"}, "values": {"band_gap_eV": 0.0}, "ground_state": {"method": "r²SCAN", "program": "dft", "energy_above_hull_meV_per_atom": 67, "band_gap_eV": 0.0, "magnetic_order": "antiferromagnetic"}, "notes_on_the_results": {"notes": ["The remaining notes are on the crystal's structure and ground state.", "In its magnetic order, a distortion strains the crystal by up to 1.8% and shifts atoms by up to 0.05 Å, which is averaged out in the structure that is given."]}, "run_times": {"this_property": ["HSE06 single point with band energies (12 atoms, 105 k-points, bands at 13 k-points, spin-polarised): 56 s on 16 vCPUs (AMD EPYC).", "HSE06 single point (12 atoms, 105 k-points, spin-polarised): 32 s on 16 vCPUs (AMD EPYC).", "Together these used 23 vCPU-minutes."]}}